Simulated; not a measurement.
{"formula": "Mg2HfVO6", "space_group": "P1", "property": "a calculation that gave no result", "of": {"calculation": "magnetocrystalline anisotropy", "settings": {"functional": "r2SCAN", "self-consistent": false}}, "method": {"name": "magnetocrystalline anisotropy, for the crystal as relaxed in r²SCAN+U (U = 1 eV on V)", "program": "dft"}, "notes": ["The remaining notes are on the crystal's structure and ground state.", "r²SCAN+U can choose the wrong magnetic order, or give one to a crystal that really has none.", "A U can give moments to a compound with one d electron that really has none, as it does the metal SrVO₃, and VO₂, whose ions really pair."], "caution": "The crystal's structure or ground state is in some doubt; see the notes after the results.", "structure": {"cell": {"a": 5.127, "b": 5.143, "c": 5.49, "alpha": 62.16, "beta": 62.52, "gamma": 60.53}, "sites": [["Mg", "1a", 0, 0, 0], ["Mg", "1a", 0.4958, 0.5109, 0.498], ["Hf", "1a", 0.7915, 0.789, 0.6364], ["V", "1a", 0.2925, 0.3032, 0.1247], ["O", "1a", 0.0861, 0.4031, 0.833], ["O", "1a", 0.176, 0.9311, 0.3206], ["O", "1a", 0.3931, 0.6885, 0.8268], ["O", "1a", 0.5478, 0.2038, 0.3158], ["O", "1a", 0.6733, 0.0951, 0.8295], ["O", "1a", 0.9113, 0.5807, 0.3161]], "relaxed_in": "r²SCAN+U (U = 1 eV on V)", "starting_structure": "a calculated one from the Alexandria database"}, "ground_state": {"method": "r²SCAN+U", "program": "dft", "energy_above_hull_meV_per_atom": 66, "magnetic_order": "ferromagnetic", "kind_of_order_is_decided_in_this_method": false}, "notes_on_the_results": {"notes": ["The anisotropy is not settled, since second variation couldn't be solved, and self-consistent runs alone aren't made for an order of so low a symmetry. The finest k-mesh has 180 points, with a smearing of 0.05 eV.", "The remaining notes are on the crystal's structure and ground state.", "The magnetic order is undecided, since the lowest states are too close to rank with confidence.", "The gap depends on the order: in r²SCAN+U and on the same k-points, another state, with opposed spins and no net moment, has a gap that is 0.13 eV wider."]}, "run_times": {"this_calculation": ["r²SCAN single point with force-theorem magnetic anisotropy, stopped by an error (10 atoms, 100 k-points, spin-polarised): 34 s on 16 vCPUs (AMD EPYC).", "r²SCAN single point (10 atoms, 100 k-points, spin-polarised): 63 s on 4 vCPUs (AMD EPYC).", "r²SCAN single point (10 atoms, 180 k-points, spin-polarised): 27 s on 16 vCPUs (AMD EPYC).", "pymatgen, Ewald sums of magnetic dipoles: 1 s on 4 vCPUs (AMD EPYC).", "Together these used 21 vCPU-minutes."]}}